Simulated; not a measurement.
{"material": "amorphous SiO₂/largely crystalline HfO₂ with an oxide layer of 75% Ta and 25% Sn", "family": "dipole layers between amorphous silica and largely crystalline hafnia", "design": {"dopant": "Ta", "codopant": "Sn", "share": 25}, "added_cations_1e14_per_cm2": {"Sn": 1.81, "Ta": 5.44}, "method": "Learned potentials made this structure. NEP89 quenched the two films, and PET-MAD relaxed them, and then, with every mass set to 25 u, melted the middle of the stack at 5000 K, held it at 3200 K for 4.5 ps, cooled it to 1400 K in 9 ps and then to 100 K, and relaxed it. r²SCAN at 500 eV (PAW, Γ point, dipole correction) then relaxed it for up to 12 steps, towards 0.12 eV/Å. Atoms tagged 0 stayed where the potentials put them, and those tagged 2 moved as one body. The undoped stacks' and crystalline oxides' values were calculated beforehand in the DFT code, with the same PAW files. A threshold shift is the vacuum step of a blank, which is the same stack with a layer of HfO₂, less this stack's.", "check_against_measurements": "This method missed its check: for six elements, differences between mean shifts were 0.32 V off, where 0.25 was allowed and predicting no change gives 0.44. That supports a large change's direction, and not its size. The other quantities are unchecked. No measured shift was compared for Sn.", "limits": "There is no silicon channel, gate metal or fixed charge, and the layer was put at the interface by hand. The potentials have no explicit long-range electrostatics. PET-MAD's energies favour large dipoles more than r²SCAN's do, so it probably exaggerates differences between layers. The slab's free faces can set its gap. The melt's height is fixed by an assumed volume for each oxide, which the added thickness mostly repeats.", "note": "This is one small glass. Its step scatters from glass to glass by 0.6 to 1.2 V, depending on the layer, so only the mean of many is a prediction. A state's shares are as the DFT code divides it among the atoms, and another division would give other shares.", "zero_of_the_shifts": "The blank only adds HfO₂ to HfO₂, which should shift nothing, yet its vacuum step lies 0.26 ± 0.05 V from that of the stack with no layer, for an unknown cause. So the zero of these shifts is unsure by about that much, and those from the blank were mostly more negative than the measured ones. This layer's mean shift is negative from the blank and positive from the stack with no layer, so the calculation doesn't show which way it moves a threshold.", "threshold_shift_of_all_cells_V": {"mean": -0.155, "standard_error": 0.073, "cells": 118, "mean_from_the_stack_with_no_layer": 0.145}, "r2SCAN": {"vacuum_step_hafnia_less_silica_eV": -0.538, "slab_gap_eV": 2.521, "highest_filled_state_shares": {"O": 0.95, "Si": 0.0, "Hf": 0.04, "Ta": 0.01, "Sn": 0.0}, "lowest_empty_state_shares": {"O": 0.53, "Si": 0.05, "Hf": 0.0, "Ta": 0.02, "Sn": 0.4}, "threshold_shift_V": -0.378, "largest_force_left_eV_per_angstrom": 0.43, "dopants": {"Sn": {"effective_coordination_number": 4.1, "oxygen_bond_angstrom": 1.972, "share_of_its_oxygens_on_Si": 0.75, "share_of_its_oxygens_on_Hf": 0.0}, "Ta": {"effective_coordination_number": 4.73, "oxygen_bond_angstrom": 1.92, "share_of_its_oxygens_on_Si": 0.24, "share_of_its_oxygens_on_Hf": 0.52}}, "Si_O_Si_bridges": 42, "oxygens_on_one_Si": 12, "O_O_bonds": 0}, "structure_from_the_learned_potentials": {"cell_angstrom": [10.5, 10.5, 30.0], "elements": "O O O O O O O O O O Si O O Si O Si O Si Si Si O O Si O Si Si O O O O O O O O O Si Si Si Si O O O O Si Si Si Si O O O O O O Si O Si Si Si O Si Si O O O Si O O O O O O O O O Hf O O Hf O O O O Hf Hf O Hf Hf O O O O O O O Hf Hf Hf O O O Hf O O O O Hf O O O O O Hf Hf O O O O Hf O O O Hf Hf O O Hf Hf O O O Hf O Hf O O Hf Hf O Hf O Hf O O O O O O Ta Sn O Ta O O O Sn O O O O O Ta O O Ta O O O O Ta O Ta", "tags": "111111010110011001101100110001111110100000001100101011010100010101000000212212122222111121121111122112211112221212222211212122112222211111212211111111111111111111111111111", "positions_angstrom": [[8.956, 10.14, 19.089], [2.796, 9.276, 12.08], [9.725, 10.184, 11.004], [1.454, 0.43, 9.868], [10.059, 4.708, 10.916], [2.294, 3.403, 14.969], [4.453, 9.65, 6.884], [8.543, 3.14, 12.451], [8.537, 1.467, 6.435], [8.686, 6.944, 10.881], [3.586, 8.444, 13.231], [7.376, 3.233, 5.122], [0.946, 4.693, 7.124], [4.194, 5.497, 12.144], [5.459, 0.231, 10.742], [6.876, 3.673, 9.045], [5.668, 2.308, 6.647], [6.287, 8.733, 12.073], [1.609, 1.986, 10.342], [7.638, 4.477, 6.163], [7.544, 4.695, 10.119], [6.981, 2.114, 9.54], [7.037, 1.801, 5.907], [3.736, 7.984, 8.942], [10.089, 3.544, 12.042], [10.479, 10.3, 9.613], [4.227, 7.091, 6.536], [0.634, 2.072, 6.715], [2.06, 8.692, 7.017], [9.39, 0.525, 13.528], [2.92, 4.635, 12.643], [4.166, 5.937, 10.579], [9.49, 8.437, 12.941], [0.369, 2.312, 11.348], [0.444, 4.045, 13.308], [10.15, 5.696, 7.147], [9.838, 0.995, 15.031], [1.544, 3.213, 7.453], [5.978, 0.838, 9.294], [6.539, 0.26, 5.53], [0.088, 8.867, 8.849], [5.784, 6.479, 8.512], [7.687, 3.846, 7.661], [4.573, 2.698, 7.773], [8.594, 7.177, 12.502], [4.871, 7.11, 9.71], [0.469, 8.68, 7.267], [9.09, 5.178, 6.022], [5.756, 8.064, 10.688], [5.279, 3.87, 8.687], [7.005, 7.47, 12.862], [10.352, 9.984, 6.492], [3.008, 2.043, 11.151], [9.045, 9.928, 12.426], [9.738, 0.863, 8.622], [1.865, 4.507, 13.891], [5.798, 6.813, 6.905], [8.962, 5.546, 10.108], [4.536, 1.378, 8.729], [9.944, 0.983, 7.021], [3.575, 8.362, 7.354], [8.863, 5.798, 13.252], [6.461, 5.6, 6.076], [6.781, 5.062, 14.912], [6.073, 9.755, 6.746], [1.304, 2.594, 19.292], [9.519, 5.755, 8.641], [6.605, 8.215, 6.594], [3.15, 3.108, 7.112], [6.627, 10.364, 8.162], [1.504, 2.949, 9.041], [10.481, 7.232, 6.75], [4.698, 1.322, 23.061], [2.502, 7.167, 17.487], [1.196, 8.043, 24.45], [1.193, 9.297, 22.867], [9.944, 10.425, 21.287], [6.444, 5.459, 23.35], [4.066, 6.899, 12.973], [1.198, 6.572, 23.063], [6.444, 4.084, 24.82], [8.192, 9.299, 22.868], [9.945, 5.46, 23.35], [4.697, 2.792, 24.452], [4.47, 2.642, 16.073], [1.16, 3.992, 20.748], [10.146, 1.322, 19.493], [9.94, 2.681, 20.986], [8.195, 6.575, 23.06], [1.245, 10.466, 19.29], [4.79, 2.51, 18.756], [1.198, 4.046, 22.87], [4.734, 7.603, 19.247], [6.463, 7.951, 21.085], [3.025, 6.402, 19.368], [1.132, 9.182, 20.812], [2.896, 1.221, 19.294], [2.947, 1.644, 24.878], [2.945, 4.085, 24.829], [8.251, 2.386, 19.053], [8.21, 3.781, 20.784], [9.94, 1.645, 24.878], [2.947, 6.896, 24.878], [6.325, 5.197, 21.232], [9.042, 2.413, 15.336], [6.41, 6.495, 19.628], [0.949, 1.095, 15.054], [6.445, 9.336, 24.826], [8.196, 1.327, 23.052], [4.695, 6.574, 23.059], [2.945, 10.392, 21.231], [9.943, 0.209, 23.351], [4.715, 3.722, 20.765], [6.444, 6.893, 24.877], [9.945, 6.895, 24.876], [4.701, 9.298, 22.865], [4.692, 4.047, 22.869], [2.945, 0.21, 23.35], [1.147, 5.546, 19.272], [6.884, 3.291, 17.102], [1.194, 1.322, 23.067], [4.649, 9.064, 20.706], [4.697, 8.043, 24.45], [10.076, 7.871, 20.479], [2.946, 9.336, 24.819], [8.195, 2.793, 24.446], [6.397, 1.092, 19.209], [10.154, 1.864, 17.548], [8.195, 4.051, 22.864], [6.45, 1.642, 24.875], [8.194, 8.044, 24.451], [9.944, 4.087, 24.822], [6.448, 0.207, 23.35], [2.968, 5.195, 21.156], [6.433, 2.646, 20.792], [9.778, 6.395, 18.927], [8.271, 9.02, 20.709], [7.853, 7.824, 18.987], [1.195, 2.795, 24.454], [4.625, 0.01, 19.319], [2.946, 5.457, 23.355], [9.94, 9.336, 24.823], [9.954, 7.909, 17.643], [4.575, 4.973, 19.086], [3.633, 0.941, 13.907], [3.122, 2.589, 20.882], [2.83, 8.416, 14.646], [2.766, 1.647, 15.442], [7.344, 4.526, 13.122], [9.325, 10.31, 16.048], [8.853, 3.112, 17.147], [6.658, 10.457, 20.916], [9.956, 5.152, 21.226], [2.722, 7.924, 20.633], [3.863, 0.474, 11.966], [5.552, 4.636, 12.383], [5.065, 9.269, 13.036], [7.736, 7.972, 16.051], [7.455, 9.846, 12.086], [8.118, 5.267, 19.439], [3.11, 6.828, 15.808], [9.587, 4.77, 17.398], [6.352, 5.884, 17.553], [6.486, 6.636, 15.904], [4.102, 5.244, 16.303], [2.783, 1.09, 17.233], [1.828, 5.89, 14.74], [6.963, 10.378, 17.705], [5.113, 3.834, 17.272], [4.942, 7.58, 15.614], [8.542, 9.223, 17.361]]}, "structure_after_r2SCAN": {"cell_angstrom": [10.5, 10.5, 30.0], "elements": "O O O O O O O O O O Si O O Si O Si O Si Si Si O O Si O Si Si O O O O O O O O O Si Si Si Si O O O O Si Si Si Si O O O O O O Si O Si Si Si O Si Si O O O Si O O O O O O O O O Hf O O Hf O O O O Hf Hf O Hf Hf O O O O O O O Hf Hf Hf O O O Hf O O O O Hf O O O O O Hf Hf O O O O Hf O O O Hf Hf O O Hf Hf O O O Hf O Hf O O Hf Hf O Hf O Hf O O O O O O Ta Sn O Ta O O O Sn O O O O O Ta O O Ta O O O O Ta O Ta", "tags": "111111010110011001101100110001111110100000001100101011010100010101000000212212122222111121121111122112211112221212222211212122112222211111212211111111111111111111111111111", "positions_angstrom": [[9.728, 9.861, 18.63], [2.879, 9.242, 12.075], [9.683, 10.035, 10.913], [1.45, 0.425, 9.874], [10.104, 4.697, 10.945], [2.398, 3.349, 14.984], [4.453, 9.65, 6.884], [8.639, 3.054, 12.442], [8.537, 1.467, 6.435], [8.635, 6.825, 10.961], [3.693, 8.387, 13.204], [7.376, 3.233, 5.122], [0.946, 4.693, 7.124], [4.22, 5.441, 12.078], [5.531, 0.183, 10.717], [6.876, 3.673, 9.045], [5.668, 2.308, 6.647], [6.34, 8.626, 12.115], [1.642, 1.98, 10.338], [7.638, 4.477, 6.163], [7.588, 4.635, 10.123], [6.976, 2.113, 9.532], [7.037, 1.801, 5.907], [3.736, 7.984, 8.942], [10.179, 3.547, 12.093], [10.487, 10.293, 9.592], [4.227, 7.091, 6.536], [0.634, 2.072, 6.715], [2.06, 8.692, 7.017], [9.727, 0.348, 13.338], [2.988, 4.577, 12.651], [4.086, 5.926, 10.527], [9.561, 8.246, 12.915], [0.46, 2.321, 11.393], [0.523, 4.14, 13.331], [10.15, 5.696, 7.147], [10.426, 0.764, 14.753], [1.544, 3.213, 7.453], [5.978, 0.838, 9.294], [6.539, 0.26, 5.53], [0.088, 8.867, 8.849], [5.784, 6.479, 8.512], [7.687, 3.846, 7.661], [4.573, 2.698, 7.773], [8.587, 7.02, 12.578], [4.86, 7.09, 9.711], [0.469, 8.68, 7.267], [9.09, 5.178, 6.022], [5.792, 7.964, 10.731], [5.279, 3.87, 8.687], [7.005, 7.37, 12.991], [10.352, 9.984, 6.492], [3.071, 2.008, 11.081], [9.15, 9.74, 12.378], [9.738, 0.863, 8.622], [1.977, 4.494, 13.949], [5.798, 6.813, 6.905], [8.99, 5.491, 10.117], [4.536, 1.378, 8.729], [9.944, 0.983, 7.021], [3.575, 8.362, 7.354], [8.709, 5.657, 13.412], [6.461, 5.6, 6.076], [6.48, 4.806, 14.766], [6.073, 9.755, 6.746], [2.085, 2.305, 18.878], [9.519, 5.755, 8.641], [6.605, 8.215, 6.594], [3.15, 3.108, 7.112], [6.627, 10.364, 8.162], [1.504, 2.949, 9.041], [10.481, 7.232, 6.75], [5.49, 1.029, 22.615], [2.82, 7.373, 17.506], [1.988, 7.75, 24.005], [1.985, 9.004, 22.422], [10.728, 10.116, 20.839], [7.237, 5.165, 22.904], [4.159, 6.841, 12.923], [1.99, 6.278, 22.617], [7.236, 3.791, 24.375], [8.984, 9.006, 22.422], [10.737, 5.167, 22.905], [5.49, 2.498, 24.006], [4.844, 2.811, 15.729], [1.931, 3.709, 20.306], [10.917, 1.033, 19.035], [10.687, 2.402, 20.518], [8.987, 6.281, 22.615], [2.018, 10.192, 18.876], [5.575, 2.322, 18.287], [1.991, 3.753, 22.425], [5.495, 7.344, 18.799], [7.224, 7.653, 20.677], [3.814, 6.09, 18.887], [1.927, 8.846, 20.354], [3.661, 0.936, 18.946], [3.739, 1.351, 24.432], [3.737, 3.792, 24.383], [8.957, 2.147, 18.613], [8.97, 3.532, 20.346], [10.733, 1.352, 24.432], [3.739, 6.602, 24.433], [7.177, 4.899, 20.81], [9.65, 2.187, 15.023], [7.183, 6.244, 19.21], [1.533, 0.853, 14.59], [7.237, 9.042, 24.38], [8.988, 1.034, 22.606], [5.488, 6.281, 22.613], [3.72, 10.103, 20.784], [10.735, -0.084, 22.906], [5.523, 3.428, 20.372], [7.236, 6.6, 24.432], [10.737, 6.602, 24.431], [5.494, 9.005, 22.42], [5.485, 3.753, 22.424], [3.737, -0.084, 22.905], [1.922, 5.213, 18.826], [7.561, 3.193, 16.644], [1.987, 1.029, 22.622], [5.411, 8.77, 20.265], [5.489, 7.75, 24.004], [10.851, 7.589, 19.967], [3.738, 9.043, 24.374], [8.988, 2.5, 24.001], [7.125, 0.845, 18.779], [10.883, 1.658, 17.133], [8.988, 3.758, 22.419], [7.242, 1.349, 24.429], [8.987, 7.75, 24.006], [10.736, 3.794, 24.376], [7.24, -0.087, 22.904], [3.754, 4.903, 20.684], [7.213, 2.345, 20.403], [10.574, 6.092, 18.452], [9.043, 8.762, 20.275], [8.553, 7.617, 18.551], [1.988, 2.502, 24.009], [5.384, -0.242, 18.895], [3.738, 5.164, 22.909], [10.732, 9.043, 24.377], [10.556, 7.527, 17.079], [5.511, 4.74, 18.778], [4.186, 1.117, 13.683], [3.922, 2.296, 20.475], [3.052, 8.416, 14.662], [3.21, 1.655, 15.215], [7.276, 4.276, 13.072], [10.058, 10.033, 15.738], [9.545, 2.92, 16.792], [7.444, 10.168, 20.458], [10.717, 4.871, 20.767], [3.534, 7.608, 20.246], [3.924, 0.43, 11.865], [5.605, 4.583, 12.124], [5.146, 9.206, 13.036], [8.174, 7.9, 15.605], [7.536, 9.699, 12.141], [8.882, 5.003, 18.939], [3.351, 6.856, 15.861], [10.383, 4.532, 16.926], [6.968, 5.801, 17.045], [6.847, 6.641, 15.434], [4.238, 5.328, 16.724], [3.462, 0.891, 16.855], [2.077, 5.866, 14.809], [7.677, 10.165, 17.284], [5.804, 3.8, 16.919], [5.24, 7.474, 15.55], [9.202, 8.912, 16.967]]}, "run_times": ["melt and quench of 2 cells with the learned potential PET-MAD, 64 runs (171 atoms): 2,475 to 5,397 s each on 4 vCPUs (AMD EPYC, Intel Xeon).", "r²SCAN relaxation, 128 runs (171 atoms): 139 to 2,448 s each on 16 vCPUs (AMD EPYC, Intel Xeon).", "HSE06 single point, 4 runs (171 atoms): 484 to 1,053 s each on 16 vCPUs (AMD EPYC, Intel Xeon)."]}